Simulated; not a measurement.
{"formula": "Ag2SiS3", "space_group": "Cc", "property": "Seebeck coefficient against doping and temperature", "of": {"carriers": "electrons"}, "method": {"name": "Boltzmann equation at a constant relaxation time, on HSE06's bands with spin–orbit coupling, as our own script fitted them to its levels and r²SCAN's", "program": "The DFT code and BoltzTraP2 26.3.1", "known_error": "In our only tests with gaps over 1 eV in r²SCAN, on three oxides and TiCoSb, whose gaps reach 2.2 eV, it fell short of all 14 measured coefficients, typically by a third."}, "notes": ["BoltzTraP2 interpolated the bands from 321 k-points that symmetry leaves distinct, and misses further points near the edges by about 1 meV.", "Each mass is that of one parabolic band with as many electrons and the same conductivity or Seebeck coefficient.", "The values without an axis are for grains of all orientations side by side. In so low a symmetry the axes are the conductivity's principal ones, which are found anew at each doping and temperature.", "While one sign of carrier conducts, the coefficient depends on how the relaxation time changes with energy, and not on its length. The second set of values has scattering in proportion to the density of states, which in doped crystals missed measurements by more, nearly always falling short, and sometimes had the wrong sign.", "The highest power factor is sought among the dopings of 10¹⁷ to 10²¹ per cm³ that give the coefficient the carriers' own sign, and leave the Fermi level within 0.5 eV of the gap.", "Doping only moves the Fermi level in the static crystal's bands, which is crude at 10²¹ per cm³. Phonon drag and polarons are left out, and whether the crystal can be so doped or so heated isn't calculated.", "The remaining notes are on the crystal's structure and ground state.", "r²SCAN puts Cu's and Ag's filled d levels too high, so such a compound's gap is typically 0.6 to 1.1 eV too narrow, and can close."], "caution": "Some of these results are doubtful; see the notes after them.", "structure": {"cell": {"a": 6.601, "b": 12.344, "c": 6.428, "beta": 103.86}, "sites": [["Ag", "4a", 0, 0.0999, 0], ["Ag", "4a", 0.0319, 0.2621, 0.5146], ["Si", "4a", 0.4778, 0.0792, 0.4841], ["S", "4a", 0.1036, 0.4399, 0.3373], ["S", "4a", 0.1292, 0.282, 0.9156], ["S", "4a", 0.1543, 0.0806, 0.4098]], "relaxed_in": "r²SCAN", "starting_structure": "a calculated one from the Open Quantum Materials Database"}, "values": {"net_doping_per_cm3": [1e+18, 1e+19, 1e+20, 1e+21], "seebeck_coefficient_microvolt_per_K": {"300 K": [-310, -134, -35, null], "600 K": [-401, -211, -70, null], "900 K": [-456, -262, -102, null]}, "seebeck_coefficient_with_scattering_by_density_of_states_microvolt_per_K": {"300 K": [-260, -95, -14, null], "600 K": [-348, -162, -32, null], "900 K": [-399, -207, -51, null]}, "seebeck_coefficient_by_axis_microvolt_per_K": {"best conducting": {"300 K": [-310, -134, -37, null], "600 K": [-402, -212, -73, null], "900 K": [-458, -265, -107, null]}, "second": {"300 K": [-310, -133, -34, null], "600 K": [-400, -210, -67, null], "900 K": [-453, -259, -96, null]}, "third": {"300 K": [-310, -134, -35, null], "600 K": [-401, -211, -70, null], "900 K": [-456, -262, -101, null]}}, "conductivity_over_relaxation_time_1e18_per_ohm_m_s": {"300 K": [0.11, 1.1, 9.3, null], "600 K": [0.11, 1.1, 9.0, null], "900 K": [0.1, 1.0, 8.7, null]}, "conductivity_over_relaxation_time_by_axis_1e18_per_ohm_m_s": {"best conducting": {"300 K": [0.13, 1.3, 11, null], "600 K": [0.13, 1.2, 11, null], "900 K": [0.12, 1.2, 10, null]}, "second": {"300 K": [0.11, 1.1, 8.9, null], "600 K": [0.11, 1.0, 8.7, null], "900 K": [0.099, 0.97, 8.2, null]}, "third": {"300 K": [0.097, 0.94, 7.8, null], "600 K": [0.091, 0.9, 7.6, null], "900 K": [0.086, 0.84, 7.3, null]}}, "fermi_level_above_the_conduction_band_bottom_eV": {"300 K": [-0.02, 0.06, 0.29, null], "600 K": [-0.11, 0.03, 0.28, null], "900 K": [-0.22, -0.03, 0.26, null]}, "conductivity_mass_in_electron_masses": {"300 K": [0.25, 0.25, 0.3, null], "600 K": [0.26, 0.27, 0.31, null], "900 K": [0.28, 0.28, 0.33, null]}, "seebeck_mass_in_electron_masses": {"300 K": [0.24, 0.24, 0.26, null], "600 K": [0.24, 0.24, 0.26, null], "900 K": [0.25, 0.25, 0.26, null]}, "highest_power_factor_over_relaxation_time_1e10_W_per_m_K2_s": {"300 K": 2.0, "600 K": 5.4, "900 K": 9.5}, "doping_at_that_power_factor_per_cm3": {"300 K": 1e+19, "600 K": 3e+19, "900 K": 5e+19}, "seebeck_coefficient_at_that_power_factor_microvolt_per_K": {"300 K": -134, "600 K": -137, "900 K": -140}, "gap_of_these_bands_eV": 2.48}, "ground_state": {"method": "r²SCAN", "program": "dft", "energy_above_hull_meV_per_atom": 14, "magnetic_order": "none"}, "notes_on_the_results": {"notes": ["The bands are r²SCAN's, corrected by a fit to HSE06's own levels at 39 k-points. Near the edges the fit misses a point that is left out of it by about 3 meV, on average.", "The bands have a gap of 2.48 eV, against a gap of 1.80 eV in r²SCAN with spin–orbit coupling.", "Within 0.3 eV of their bottom, the conduction bands have minima at Γ (one valley).", "A null Seebeck coefficient at one doping is where the Fermi level would lie over 0.5 eV beyond the gap, which wasn't calculated.", "The remaining notes are on the crystal's structure and ground state.", "Started from a learned potential's guess instead, DFT relaxes the crystal into another form, with space group Cc and 20.89 Å³ per atom, which is 10 meV per atom lower.", "Another structure of this formula, one from the Materials Project in space group P2_1/c, lies 11 meV per atom below the crystal."]}, "run_times": {"this_property": ["r²SCAN+SOC single point with band energies, 7 runs (12 atoms, 36 k-points): from 12 s (bands at 4 k-points) to 42 s (bands at 87 k-points) on 16 vCPUs (AMD EPYC), summing to 3.4 min.", "Gaussian-process model of a hybrid's correction to the bands, 3 runs: 2 to 3 s each on 4 vCPUs (AMD EPYC), summing to 8 s.", "HSE06+SOC single point with band energies, 2 runs (12 atoms, 20 k-points, light settings): 2.5 min (bands at 12 k-points) and 3.1 min (bands at 18 k-points) on 16 vCPUs (AMD EPYC).", "BoltzTraP2, band interpolation and Boltzmann transport (12 atoms, 16 bands, 321 irreducible k-points): 6 s on 4 vCPUs (AMD EPYC).", "BoltzTraP2, band interpolation and search for valleys (12 atoms, 16 bands, 321 irreducible k-points): 3 s on 4 vCPUs (AMD EPYC).", "Together these used 2.4 vCPU-hours."]}}